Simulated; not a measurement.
{"formula": "VWB3", "space_group": "Cmcm", "property": "optical response and colour of a metal", "method": {"name": "r²SCAN", "program": "dft", "known_error": "In our tests on 21 metals, its reflectance near 633 nm missed the measured one by 4 percentage points in the median, but by 19 to 28 in copper, TiN and AuAl₂, and in an earlier test by 38 in VN."}, "notes": ["The spectrum is that of independent particles, without local fields or spin–orbit coupling. The free electrons' damping isn't calculated, but taken as 0.1 eV. The transitions between bands are smeared by 0.1 eV, and their lifetimes, which would smooth peaks and dips, are left out.", "A reflectance is a flat surface's at normal incidence, and the colour is that of its mirror reflection in daylight. They and ε are means over polarisations. The film is free-standing and has that mean ε, and the sunlight is AM1.5G. The sphere is far smaller than the wavelength, and a value for a range is a mean over photon energy.", "The lowest plasmon is taken as the first energy at which ε₁ rises through zero with an ε₂ under 2, or under 5 if that zero is sharp."], "structure": {"cell": {"a": 3.091, "b": 18.887, "c": 3.029}, "sites": [["V", "4c", 0, 0.0692, 0.25], ["W", "4c", 0, 0.7979, 0.25], ["B", "4c", 0, 0.3869, 0.25], ["B", "4c", 0, 0.4779, 0.25], ["B", "4c", 0, 0.6634, 0.25]], "relaxed_in": "r²SCAN", "starting_structure": "a guess, made by putting other elements into a structure that a learned potential had relaxed, and scaling its cell"}, "values": {"unscreened_plasma_energy_of_free_electrons_eV": 5.22, "least_unscreened_plasma_energy_over_polarisations_eV": 4.16, "polarisation_of_plasmon_and_onset": "along c", "lowest_plasmon_eV": null, "interband_onset_eV": null, "reflectance_percent": {"450 nm": 48, "550 nm": 58, "633 nm": 63, "650 nm": 63}, "permittivity_at_633_nm": {"ε1": -8.7, "ε2": 22}, "interband_ε2": {"0.5 eV": 109, "0.75 eV": 76, "1 eV": 54, "1.25 eV": 35, "1.5 eV": 28, "2 eV": 21, "3 eV": 13, "5 eV": 11}, "plasmonic_quality_−ε1/ε2_at_633_nm": 0.4, "colour_CIELAB": {"L*": 81, "a*": 1, "b*": 10, "C*": 10}, "sunlight_absorbed_by_an_opaque_piece_percent": 35, "daylight_through_a_10_nm_film_percent": 25, "width_of_hyperbolic_range_eV": 0.0, "absorption_of_a_small_sphere_in_water_um2_per_um3": {"400 to 700 nm": 17, "700 to 1350 nm": 3.9}, "mean_interband_ε2_from_800_to_2500_nm": 56}, "ground_state": {"method": "r²SCAN", "program": "dft", "energy_above_hull_meV_per_atom": 23, "magnetic_order": "none"}, "notes_on_the_results": {"notes": ["The free electrons' plasma energy is 5.22 eV (5.5 along a, 4.2 along b and 5.9 along c). The plasmon is given for light polarised along c, where the crystal conducts best. That polarisation's ε₁ first rises through zero at 2.43 eV, but with an ε₂ of 12 that is too damped to count as a plasmon. That polarisation has no plasmon up to 24 eV.", "For light polarised along c, the ε₂ of the transitions between bands is already over 1 at 0.3 eV, the lowest energy that is looked at, so no onset is given.", "At 633 nm, by axis, ε is −12 + 30i along a, −9.4 + 18i along b and −4.9 + 17i along c. Depending on the polarisation, it reflects 68% along a, 64% along b and 58% along c, a contrast of 10 points.", "The absorption of a small sphere of it in water has no strong, clear peak between 0.5 and 5 eV, but rises to 39 μm² per μm³ by 5 eV. The sphere's plasmon needs ε₁ near −3.5 and a small ε₂.", "From 2.44 eV to 4.21 eV, ε₁ is negative for one polarisation and positive for another, and that is the widest of several such stretches. But to count as hyperbolic it has to be larger in size than ε₂ in both, and no such range is 0.05 eV wide. Within that stretch it comes nearest at 2.82 eV, where ε is −3.7 + 14i along a, −0.53 + 11i along b and 3.4 + 13i along c."]}, "run_times": {"this_property": ["r²SCAN single point with independent-particle optics (10 atoms, 630 k-points, 315-point k-mesh for the optics, 90 bands, k·p interpolation between the k-points): 62 s on 4 vCPUs (AMD EPYC)."]}}